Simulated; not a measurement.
{"material": "AlN with La on 16.7% of the cation sites, with the dopants filling whole columns along c, stress-free", "series": ["AlN with 8 La on cation sites, in a cell of 48 formula units, stress-free: the dopants' arrangement changes", "AlN with 8 X on cation sites, in a cell of 48 formula units, with the dopants filling whole columns along c, stress-free: the element X changes", "AlN with n La on cation sites, in a cell of 48 formula units, with the dopants filling whole columns along c, stress-free: the number n changes"], "method": "Plane-wave PAW DFT in our DFT code, with static nuclei, in a neutral periodic cell of 48 formula units, Al40La8N48. Structures were searched with the learned potential PET-MAD, which also proposed the steps, and relaxed on r²SCAN+rVV10's forces at the k-point (¼, ¼, ¼). Values in r²SCAN, PBEsol and LDA are each relaxed again in that functional, on its own lattice, and HSE06's are single points on the r²SCAN+rVV10 structures. Energies, gaps and charges are taken on four k-points that include Γ, after a search for lower electronic states, which also tries spin in the main method, and in the others if the gap is narrow. A gap is between the last filled and the first empty level there, a defect's included. The smooth cutoff is centred at 570 eV, or 510 eV in HSE06. The cell's size and c/a are free, and it keeps its hexagonal or cubic shape. Coordinations are Hoppe's effective ones, with their weighted bond lengths. The layered structure is the wurtzite's own cell, relaxed with each column's mean buckling held at zero, so it needn't be a minimum. Rock salt and zinc blende have a quasi-random arrangement of their own. Two cells' levels are lined up by the mean electrostatic potential at their N atoms. There is no vibrational, surface or interface energy.", "known_errors": ["The checks against measurements give mean differences, for r²SCAN+rVV10 unless another method is named. Our marks were set beforehand. A value's is in brackets, and changes between compositions or stresses have to be within 50% of their size, with 80% going the right way.", "The lattice constant a, against AlScN and GaScN films: 0.8% off on 13 values (mark 1%); the changes are 31% off; 9 of 9 go the right way. This met our marks.", "The ratio c/a, against AlScN, AlBN, GaScN and ZnMgO films: 0.9% off on 20 values (mark 1.5%); the changes are 33% off; 12 of 12 go the right way. This met our marks.", "The HSE06 gap, against AlScN, AlBN, AlYN and ZnMgO films: 12% off on 13 values (mark 10%); the changes are 39% off; 7 of 8 go the right way. This missed our marks.", "The dopant's share past which rock salt is lower than wurtzite, against where it first appears in films: 33% off on 4 values (mark 25%). This missed our marks. It's 49% against 35 to 40% in AlScN, 37% against 58% in ZnMgO, and 19% against 30% in AlCrN.", "Other dopants weren't checked, nor the effects of vacancies or strain.", "VASP's r²SCAN+rVV10 differs by 1% on 7 energies (of 339 meV per formula unit on average).", "In undoped crystals, on 33 energies (of 350 meV per formula unit on average), the differences from the RPA are 3% for r²SCAN+rVV10, 5% for r²SCAN, 9% for PBEsol, 6% for LDA and 4% for HSE06.", "A doped cell's stress-free phases are searched twice, the second time harder. So a lower form may remain.", "Another quasi-random arrangement of the dopants changed 36 energies between phases by 5% on average, and 27 meV per formula unit at most."], "energy_over_the_wurtzite_phase_meV_per_formula_unit": {"zinc blende": {"r²SCAN+rVV10": 143.6, "r²SCAN": 143.9, "PBEsol": 132.7, "LDA": 135.4, "HSE06": 148.9, "methods_agree_on_the_sign": "yes"}}, "lowest_of_these": {"r²SCAN+rVV10": "wurtzite", "r²SCAN": "wurtzite", "PBEsol": "wurtzite", "LDA": "wurtzite", "HSE06": "wurtzite"}, "changes": {"from": "AlN with La on 16.7% of the cation sites, stress-free", "the wurtzite phase's own energy, in meV per formula unit": {"r²SCAN+rVV10": -87.7, "r²SCAN": -87.5, "PBEsol": -77.6, "LDA": -80.4, "HSE06": -86.5, "methods_agree_on_the_sign": "yes"}, "the zinc blende phase's energy over the wurtzite phase's, in meV per formula unit": {"r²SCAN+rVV10": 87.7, "r²SCAN": 87.5, "PBEsol": 77.6, "LDA": 80.3, "HSE06": 86.5, "methods_agree_on_the_sign": "yes"}, "the wurtzite phase's gap, in eV": {"r²SCAN+rVV10": 0.13, "r²SCAN": 0.13, "PBEsol": 0.23, "LDA": 0.18, "HSE06": 0.11, "methods_agree_on_the_sign": "yes"}, "the wurtzite phase's last filled and first empty levels, in eV": {"HSE06": [-0.15, -0.04]}}, "phases": {"wurtzite": {"search": "PET-MAD relaxed 51 starts, of which 51 kept this phase, and r²SCAN+rVV10 refined 2.", "r²SCAN+rVV10": {"a_A": 3.243, "c_A": 5.187, "c_over_a": 1.6, "mean_u": 0.383, "least_and_most_buckling_of_a_column_A": [0.1, 0.8], "volume_per_cation_site_A3": 23.62, "by_element": {"Al": {"coordination": 3.9, "bond_A": 1.91, "bader_charge_e": 2.48}, "La": {"coordination": 4.5, "bond_A": 2.4, "bader_charge_e": 1.84}, "N": {"coordination": 3.4, "bond_A": 1.915, "bader_charge_e": -2.38}}}, "r²SCAN": {"a_A": 3.249, "c_A": 5.194}, "PBEsol": {"a_A": 3.247, "c_A": 5.185}, "LDA": {"a_A": 3.221, "c_A": 5.147}, "gap_eV": {"r²SCAN+rVV10": 2.95, "r²SCAN": 2.97, "PBEsol": 2.49, "LDA": 2.54, "HSE06": 3.73}}, "layered hexagonal (held flat)": {"not_found": "In r²SCAN+rVV10 it distorted past our own limit of 0.40 Å rms. It ended 0.44 Å rms from that lattice's sites. That end lies at +348.2 meV per formula unit from the wurtzite phase."}, "rock salt": {"search": "PET-MAD relaxed 27 starts, of which 0 kept this phase, and r²SCAN+rVV10 refined 2.", "not_found": "In r²SCAN+rVV10 it distorted past our own limit of 0.40 Å rms. It ended 0.50 Å rms from that lattice's sites. That end lies at +519.1 meV per formula unit from the wurtzite phase."}, "zinc blende": {"search": "PET-MAD relaxed 51 starts, of which 51 kept this phase, and r²SCAN+rVV10 refined 2.", "r²SCAN+rVV10": {"a_A": 4.556, "volume_per_cation_site_A3": 23.64, "by_element": {"Al": {"coordination": 3.9, "bond_A": 1.914, "bader_charge_e": 2.48}, "La": {"coordination": 4.0, "bond_A": 2.337, "bader_charge_e": 1.78}, "N": {"coordination": 3.5, "bond_A": 1.922, "bader_charge_e": -2.36}}}, "r²SCAN": {"a_A": 4.563}, "PBEsol": {"a_A": 4.56}, "LDA": {"a_A": 4.524}, "gap_eV": {"r²SCAN+rVV10": 2.74, "r²SCAN": 2.77, "PBEsol": 2.21, "LDA": 2.29, "HSE06": 3.54}, "last_filled_and_first_empty_levels'_shifts_from_the_wurtzite_phase_eV": {"HSE06": [0.07, -0.12]}}}, "r²SCAN+rVV10_structure_of_the_wurtzite_phase": {"cell_A": [[9.728, 0.0, 0.0], [0.0, 11.233, 0.0], [0.0, 0.0, 10.374]], "fractional_positions": {"Al": "0.9875 0.0014 0.9970; 0.1583 0.2533 0.9948; 0.0028 0.1669 0.2461; 0.1557 0.4174 0.2540; 0.9875 0.0014 0.4970; 0.1583 0.2533 0.4948; 0.0028 0.1669 0.7461; 0.1557 0.4174 0.7540; 0.9872 0.4960 0.9980; 0.1496 0.7571 0.9969; 0.0083 0.6651 0.2453; 0.1496 0.9148 0.2535; 0.9872 0.4960 0.4980; 0.1496 0.7571 0.4969; 0.0083 0.6651 0.7453; 0.1496 0.9148 0.7535; 0.5096 0.2378 0.0038; 0.3263 0.1649 0.2529; 0.5096 0.2378 0.5038; 0.3263 0.1649 0.7529; 0.5013 0.7613 0.0010; 0.3189 0.6924 0.2520; 0.5002 0.9241 0.2505; 0.5013 0.7613 0.5010; 0.3189 0.6924 0.7520; 0.5002 0.9241 0.7505; 0.6796 0.9949 0.9939; 0.8347 0.2466 0.9960; 0.6757 0.1474 0.2438; 0.8505 0.4076 0.2519; 0.6796 0.9949 0.4939; 0.8347 0.2466 0.4960; 0.6757 0.1474 0.7438; 0.8505 0.4076 0.7519; 0.6847 0.4939 0.0157; 0.8445 0.7537 0.0031; 0.8463 0.9206 0.2462; 0.6847 0.4939 0.5157; 0.8445 0.7537 0.5031; 0.8463 0.9206 0.7462", "La": "0.3304 0.9938 0.9981; 0.5116 0.3926 0.2558; 0.3304 0.9938 0.4981; 0.5116 0.3926 0.7558; 0.3198 0.5140 0.9992; 0.3198 0.5140 0.4992; 0.6670 0.6824 0.2504; 0.6669 0.6824 0.7504", "N": "0.0011 0.0079 0.1833; 0.1679 0.2527 0.1833; 0.9989 0.1629 0.4351; 0.1289 0.4048 0.4311; 0.0011 0.0079 0.6833; 0.1679 0.2527 0.6833; 0.9989 0.1629 0.9351; 0.1289 0.4048 0.9311; 0.0030 0.4998 0.1839; 0.1587 0.7561 0.1817; 0.9977 0.6590 0.4344; 0.1245 0.9075 0.4315; 0.0030 0.4998 0.6839; 0.1587 0.7561 0.6817; 0.9977 0.6590 0.9344; 0.1245 0.9075 0.9315; 0.3200 0.9985 0.2387; 0.5011 0.1958 0.1766; 0.3347 0.2045 0.4284; 0.5267 0.4041 0.4920; 0.3200 0.9985 0.7387; 0.5011 0.1958 0.6766; 0.3347 0.2045 0.9284; 0.5267 0.4041 0.9920; 0.3125 0.5209 0.2371; 0.4643 0.7765 0.1741; 0.3282 0.7173 0.4307; 0.5374 0.9073 0.4245; 0.3125 0.5209 0.7371; 0.4643 0.7765 0.6741; 0.3282 0.7173 0.9307; 0.5374 0.9073 0.9245; 0.6766 0.9877 0.1815; 0.8360 0.2432 0.1863; 0.6732 0.1596 0.4320; 0.8333 0.4097 0.4376; 0.6766 0.9877 0.6815; 0.8360 0.2432 0.6863; 0.6732 0.1596 0.9320; 0.8333 0.4097 0.9376; 0.7043 0.4893 0.1918; 0.8705 0.7665 0.1809; 0.6682 0.6649 0.4868; 0.8349 0.9140 0.4325; 0.7043 0.4893 0.6918; 0.8705 0.7665 0.6809; 0.6682 0.6649 0.9868; 0.8349 0.9140 0.9325"}}, "run_times": ["one phase's search with PET-MAD, and its r²SCAN+rVV10 relaxations in our DFT code, 2 runs (96 atoms): 182 to 242 s each on 8 vCPUs (AMD EPYC, Intel Xeon).", "one phase's search with PET-MAD, and its r²SCAN+rVV10 relaxations in our DFT code, 4 runs (96 atoms): 189 to 719 s each on 4 vCPUs (AMD EPYC).", "one route's r²SCAN+rVV10 relaxations and elastic bands in our DFT code, with starts and steps from PET-MAD (96 atoms): 980 s on 8 vCPUs (AMD EPYC).", "r²SCAN+rVV10 single points in our DFT code, with a search for lower electronic states and Bader charges (96 atoms): 609 s on 8 vCPUs (Intel Xeon).", "the phases, bands and saddle relaxed again in r²SCAN, in our DFT code, with steps from PET-MAD (96 atoms): 713 s on 8 vCPUs (Intel Xeon).", "r²SCAN single points in our DFT code, with a search for lower electronic states (96 atoms): 58 s on 8 vCPUs (AMD EPYC).", "the phases, bands and saddle relaxed again in PBEsol, in our DFT code, with steps from PET-MAD (96 atoms): 921 s on 8 vCPUs (Intel Xeon).", "PBEsol single points in our DFT code, with a search for lower electronic states (96 atoms): 39 s on 8 vCPUs (AMD EPYC).", "the phases, bands and saddle relaxed again in LDA, in our DFT code, with steps from PET-MAD (96 atoms): 654 s on 8 vCPUs (Intel Xeon).", "LDA single points in our DFT code, with a search for lower electronic states (96 atoms): 58 s on 8 vCPUs (Intel Xeon).", "HSE06 single points in our DFT code, with a search for lower electronic states (96 atoms): 827 s on 16 vCPUs (Intel Xeon)."]}